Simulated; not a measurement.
{"formula": "Sc4Bi3As", "space_group": "Cmmm", "property": "band gap", "method": {"name": "HSE06, without phonons or spin–orbit coupling, but for the values that name the coupling", "program": "dft", "known_error": "In our tests HSE06 closed several narrow gaps, of up to 0.3 eV, and an optical one of 0.75 eV. A zero can also be false where the real crystal has a lower symmetry."}, "structure": {"cell": {"a": 8.313, "b": 11.714, "c": 4.12}, "sites": [["Sc", "4g", 0.2315, 0, 0], ["Sc", "4j", 0, 0.2395, 0.5], ["Bi", "2c", 0.5, 0, 0.5], ["Bi", "4e", 0.25, 0.25, 0], ["As", "2d", 0, 0, 0.5]], "relaxed_in": "r²SCAN+rVV10", "starting_structure": "a calculated one from the Alexandria database"}, "values": {"band_gap_eV": 0.0, "band_gap_with_spin_orbit_eV": 0.0}, "ground_state": {"method": "r²SCAN+rVV10", "program": "dft", "energy_above_hull_meV_per_atom": 41, "band_gap_eV": 0.0, "band_gap_with_spin_orbit_eV": 0.0, "magnetic_order": "none"}, "notes_on_the_results": {"notes": ["When HSE06 is made self-consistent with spin–orbit coupling, there is still no gap."]}, "run_times": {"this_property": ["HSE06 single point with band energies (8 atoms, 105 k-points, bands at 4 k-points): 31 s on 16 vCPUs (Intel Xeon).", "r²SCAN+SOC single point with band energies (8 atoms, 128 k-points, with a search for the band edges over many further k-points): 21 s on 16 vCPUs (Intel Xeon).", "HSE06+SOC single point with band energies (8 atoms, 105 k-points, bands at 2 k-points): 2.8 min on 32 vCPUs (AMD EPYC).", "r²SCAN single point, 2 runs (8 atoms): 5 s (54 k-points) and 17 s (432 k-points) on 4 vCPUs (AMD EPYC).", "r²SCAN single point with band energies (8 atoms, 240 k-points, bands at 185 k-points): 15 s on 16 vCPUs (Intel Xeon).", "Together these used 1.8 vCPU-hours."]}}